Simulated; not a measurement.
{"formula": "ZnCoCr4O8", "space_group": "F-43m", "property": "lattice thermal conductivity", "of": {"temperature_K": 300}, "method": {"name": "the phonons' Boltzmann equation with three-phonon, four-phonon and isotope scattering but none by spins, and wave-like tunnelling between branches, on forces from r²SCAN+U", "program": "The DFT code, phono3py 4.13 and FourPhonon 1.3, with our own scripts for the force constants", "known_error": "In our test of r²SCAN near 300 K on 44 crystals that are bonded in three dimensions, it lay typically 13% above single crystals' measured values and 50% above polycrystals', and one in ten was off by a factor of 2. None of those was a metal or a magnet, or held hydrogen."}, "notes": ["The conductivity is a mean over directions, for the perfect lattice as it is at 0 K, whether or not that survives to this temperature.", "The force constants were fitted to the forces in 28 randomly displaced supercells, with Born charges found by perturbation theory with PBEsol+U, on the crystal as relaxed in that, with a U of 3.32 eV on Co and 2.8 eV on Cr.", "The strongest bonds set the cubic forces' share, which says little of a loosely held atom.", "The carriers' medians are weighted by the heat that each mode carries, and that of the free path needn't be the product of the other two. These medians follow whichever modes still carry the heat, so more scattering can raise them.", "Branches are counted from the lowest at each wavevector.", "The phonons' mesh has 729 wavevectors, and a listed mode's share of the heat is that of all its equivalent wavevectors together. The modes nearest Γ also stand for the longer waves that the mesh misses, so their shares, and those of the lowest frequencies, depend on the mesh.", "Tunnelling between branches is in the conductivity, and is left out of the shares of the heat and of the medians.", "The grains' walls are taken to scatter every phonon.", "The crystal is taken as perfectly ordered, and any mixing of its elements on one kind of site, as in a solid solution, would usually lower the conductivity, and greatly if their masses differ widely.", "An element's sites are numbered in the order in which the structure lists them.", "The heat capacity and the diffusivity too are the vibrations' alone.", "Wavevectors q are in the reciprocal axes of the conventional cell.", "The remaining notes are on the crystal's structure and ground state.", "In our tests on oxides, the gap in r²SCAN with a U missed measured ones by 0.5 eV on average, and was about as often too wide as too narrow.", "r²SCAN+U can choose the wrong magnetic order, or give one to a crystal that really has none."], "caution": "The crystal's structure or ground state is in some doubt; see the notes after the results.", "structure": {"cell": {"a": 8.339}, "sites": [["Zn", "4a", 0, 0, 0], ["Co", "4c", 0.25, 0.25, 0.25], ["Cr", "16e", 0.625, 0.625, 0.625], ["O", "16e", 0.3867, 0.3867, 0.3867], ["O", "16e", 0.8639, 0.8639, 0.8639]], "relaxed_in": "r²SCAN+U (U = 2.3 eV on Co and 1 eV on Cr)", "starting_structure": "a calculated one from the Materials Project"}, "values": {"conductivity_W_per_m_K": 47, "isotopically_pure_conductivity_W_per_m_K": 48, "conductivity_in_100_nm_grains_W_per_m_K": 17, "frequency_below_which_heat_is_carried_in_100_nm_grains_cm-1": {"50%": 123, "90%": 276}, "percent_of_heat_by_the_lowest_three_branches_in_100_nm_grains": 63, "lattice_thermal_diffusivity_mm2_per_s": 16, "isochoric_heat_capacity_MJ_per_m3_K": 2.9, "heat_carriers": {"median_free_path_nm": 240, "median_speed_km_per_s": 3.8, "median_lifetime_ps": 50, "percent_of_heat_capacity_that_carries_half_the_heat": 0.87}, "frequency_below_which_heat_is_carried_cm-1": {"50%": 81, "90%": 234}, "percent_of_heat_by_frequency_cm-1": {"0 to 50": 16, "50 to 100": 46, "100 to 150": 22, "150 to 200": 3, "200 to 250": 7, "250 to 300": 4, "over 300": 3}, "percent_of_heat_by_branch": {"1": 27, "2": 34, "3": 24, "4": 1, "5": 0, "6": 1, "7 to 42": 14}, "modes_that_carry_the_most_heat": [{"branch": 3, "at": "q = (1/9, 1/9, 1/9)", "equivalent_wavevectors": 8, "frequency_cm-1": 60, "speed_km_per_s": 7.7, "lifetime_ps": 130, "percent_of_heat": 9.1}, {"branch": 2, "at": "q = (2/9, 2/9, 0)", "equivalent_wavevectors": 12, "frequency_cm-1": 52, "speed_km_per_s": 4.2, "lifetime_ps": 180, "percent_of_heat": 4.3}, {"branch": 2, "at": "q = (1/3, 1/9, 1/9)", "equivalent_wavevectors": 24, "frequency_cm-1": 58, "speed_km_per_s": 3.8, "lifetime_ps": 100, "percent_of_heat": 3.9}, {"branch": 2, "at": "q = (2/9, 0, 0)", "equivalent_wavevectors": 6, "frequency_cm-1": 37, "speed_km_per_s": 4.1, "lifetime_ps": 270, "percent_of_heat": 3.9}, {"branch": 1, "at": "q = (2/9, 0, 0)", "equivalent_wavevectors": 6, "frequency_cm-1": 37, "speed_km_per_s": 4.1, "lifetime_ps": 270, "percent_of_heat": 3.9}, {"branch": 3, "at": "q = (1/3, 1/9, 1/9)", "equivalent_wavevectors": 24, "frequency_cm-1": 109, "speed_km_per_s": 7.0, "lifetime_ps": 29, "percent_of_heat": 3.6}, {"branch": 1, "at": "q = (1/9, 1/9, 1/9)", "equivalent_wavevectors": 8, "frequency_cm-1": 28, "speed_km_per_s": 3.6, "lifetime_ps": 220, "percent_of_heat": 3.6}, {"branch": 2, "at": "q = (1/9, 1/9, 1/9)", "equivalent_wavevectors": 8, "frequency_cm-1": 28, "speed_km_per_s": 3.6, "lifetime_ps": 220, "percent_of_heat": 3.6}], "heat_capacity_weighted_anharmonic_linewidth_percent_of_frequency": 0.48, "cubic_forces_at_classical_thermal_displacements_percent_of_harmonic": 15, "four_phonon_percent_of_heat_carrying_phonons_scattering": 5, "tunnelling_percent_of_conductivity": 1}, "ground_state": {"method": "r²SCAN+U", "program": "dft", "energy_above_hull_meV_per_atom": 1, "magnetic_order": "antiferromagnetic", "kind_of_order_is_decided_in_this_method": false}, "notes_on_the_results": {"notes": ["The forces are those of the antiferromagnetic state that was calculated, at 0 K. Its spins or orbitals then have less symmetry than the crystal, so the fit averages the force constants over their domains, and misses the harmonic forces by 5.4%. Heat that the spins carry is left out, and so is their scattering of phonons. That scattering would lower the lattice's part, above all where the spins are disordered. In our test at 300 K, MnF₂, MnO and MnTe, and NiO and Fe₂O₃ with a U, came out at 0.7 to 1.4 times their measured conductivities, but Cr₂O₃ at 3.4 times.", "The conductivity would be 5% higher without four-phonon scattering, and unchanged in the relaxation-time approximation.", "Our own correction for the longest sound waves, which phono3py's mesh samples poorly, gives 14% of the conductivity.", "By the fitted force constants, the lowest optical mode at Γ is 183 cm⁻¹, with 76% of its kinetic energy on Zn and 13% on Cr; and the lowest mode of the waves that double the cell, at L, is 107 cm⁻¹, moving the atoms mostly across the wavevector, with 48% of its kinetic energy on Cr, 27% on O (14% on O1 and 14% on O2), 14% on Zn and 11% on Co. A mode can be low because its atoms are heavy, so these shares needn't show which atom is held most loosely.", "A separate calculation of its harmonic spectrum, by frozen waves, found no imaginary mode at its own wavevectors.", "The remaining notes are on the crystal's structure and ground state.", "The magnetic order is undecided, since the lowest states are too close to rank with confidence.", "The gap depends on the order: in r²SCAN+U and on the same k-points, another state, with a net moment of 3.0 μB per formula unit, has a gap that is 0.35 eV narrower.", "In its magnetic order, a distortion strains the crystal by up to 0.5% and shifts atoms by up to 0.02 Å, which is averaged out in the structure that is given."]}, "run_times": {"this_property": ["Drawing of randomly displaced supercells: 2 s on 4 vCPUs (AMD EPYC).", "r²SCAN+U single point, 32 runs (spin-polarised): from 20 s (112 atoms, 2 k-points) to 2.5 min (140 atoms, 6 k-points) on 16 vCPUs (AMD EPYC), summing to 40 min.", "PBEsol+U single point, 2 runs (28 atoms, 32 k-points, spin-polarised): 25 to 30 s each on 4 vCPUs (AMD EPYC).", "PBEsol+U single point (28 atoms, 192 k-points, spin-polarised): 28 s on 16 vCPUs (AMD EPYC).", "PBEsol+U search for the lowest filling of the orbitals (28 atoms, 15 k-points, spin-polarised, light settings): 92 s on 4 vCPUs (AMD EPYC).", "PBEsol+U relaxation (28 atoms, 32 k-points, spin-polarised, 5 steps): 23 s on 16 vCPUs (AMD EPYC).", "PBEsol+U single point with band energies, 3 runs (28 atoms, 192 k-points, spin-polarised): from 38 s (bands at 43 k-points) to 60 s (bands at 87 k-points) on 16 vCPUs (AMD EPYC), summing to 2.3 min.", "PBEsol+U DFPT permittivity and Born charges with their ground state (28 atoms, 64 k-points, further k-points of its own for the field's response, spin-polarised): 73 s on 16 vCPUs (AMD EPYC).", "phono3py and FourPhonon, phonon Boltzmann transport with three-phonon scattering and randomly sampled four-phonon processes, after a fit of force constants to given forces (14 atoms, 729 three-phonon q-points): 77 s on 16 vCPUs (Intel Xeon).", "Together these used 12 vCPU-hours."]}}